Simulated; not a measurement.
{"material": "amorphous Al₆₁Mg₁₇B₁₄Si₈ oxynitride with 12% N", "nominal_atomic_percent": {"Al": 25.71, "B": 5.9, "Mg": 7.17, "N": 6.94, "O": 50.91, "Si": 3.37}, "how_its_cells_were_made": "The learned potential PET-MAD-S 1.6 cooled 6 melts of about 101 atoms (starting temperature 3100 to 3900 K) at 85 to 110 K/ps, with its pressure corrected to DFT's, to 45% of their starting temperature, and then to 300 K in a few ps. VASP, in r²SCAN+rVV10 without spin, then relaxed each glass's atoms and volume at 0 K. Springs kept the hot anions from pairing. So fast a quench leaves more disorder than a real glass has, and the composition may really crystallise or unmix.", "caution": "Some of these results are doubtful; see the notes after them.", "cells": 6, "density": {"method": "The volume that VASP's r²SCAN+rVV10 gave after the learned potential's quench.", "known_error": "It was 4% from the measured density (root mean square) in 45 oxide glasses and dense films.", "g_per_cm3": 2.9}, "thermal_conductivity": {"method": "Calculated by the harmonic theory of Allen and Feldman, in r²SCAN+rVV10 without spin, by our plane-wave PAW DFT code. That relaxed each cell's atoms again at its volume, to 0.003 eV/Å, and found its force constants by perturbation theory, at 500 eV and Γ. They were interpolated to 4×4×4 wavevectors, with the long-ranged forces of the Born charges. A mode's diffusivity sums its couplings to the others by the heat flux, and we gave that sum's delta function a Gaussian's standard deviation of 1.5 to 1.6 meV, which is four spacings of the lower half of the modes. The modes have Bose–Einstein statistics, and the structure is frozen at every temperature. Anharmonicity, the long free paths of sound waves, any electrons' heat and a film's interfaces are left out.", "known_error": "It usually reads low, and it failed its check on films. For about 55 bulk oxide glasses at room temperature, it gave a median 0.8 of the measured value, and 0.65 to 1.1 for eight in ten. About a quarter of those were measured as diffusivities, which we multiplied by our own heat capacities. For 19 oxide and nitride films the median was 0.8 too, but that range was 0.5 to 1.6, and it predicted the changes between one laboratory's films no better than assuming none. In–Zn and In–Ga–Zn oxides read 0.45 to 0.75, and no oxide of Hf or Zr could be checked. Other temperatures are nearly unchecked, and the cold values can be much lower still, as Si₃N₄'s was at 100 K.", "numerical_tests": "In tests on three to fourteen oxide cells each, other k-points, a higher cutoff or HSE06 moved the value at 300 K by under 2%. Twice the atoms moved Al₂O₃'s by 2%, and SiO₂'s by −1 ± 8%. VASP's force constants, with our own sum, agreed within 3% in two cells.", "cautions": ["Some of these results are doubtful; see the notes after them."], "at_300_k_w_per_m_k": 1.27, "its_standard_error_over_the_cells": 0.02, "by_cell_at_300_k_w_per_m_k": {"1": 1.26, "2": 1.26, "3": 1.29, "4": 1.24, "5": 1.22, "6": 1.37}, "thermal_diffusivity_at_300_k_mm2_per_s": 0.544, "by_temperature_w_per_m_k": {"100 K": 0.529, "150 K": 0.81, "200 K": 1.02, "250 K": 1.16, "300 K": 1.27, "400 K": 1.41, "500 K": 1.49, "600 K": 1.53}, "notes_on_the_results": {"cautions": ["In cell 6, some interpolated modes away from Γ are imaginary, and are left out.", "In cells 2, 4 and 6, halving or doubling the Gaussian changes the value at 100 K by 10 to 11%."]}}, "minimum_thermal_conductivity": {"method": "Cahill and Pohl's formula, for comparison, with the speeds of sound from Voigt's averages of VASP's r²SCAN+rVV10 elastic constants. For those a learned potential proposed how the ions follow a strain.", "known_error": "For about 75 oxides and nitrides, the value at 300 K was a median 1.0 times the measured one, and 0.7 to 1.6 for eight in ten. Such cells' Young's moduli average about a fifth under the measured ones, so the speeds are probably a tenth low.", "longitudinal_and_transverse_speeds_km_per_s": [7.58, 4.22], "at_300_k_w_per_m_k": 1.4, "at_high_temperature_w_per_m_k": 1.8}, "thermodynamics": {"method": "Our harmonic sums over the same r²SCAN+rVV10 modes of our DFT code, at constant volume.", "known_error": "They weren't checked against measurements. They leave out anharmonicity, expansion, the glass transition and the configurational entropy.", "heat_capacity_j_per_g_k": {"100 K": 0.244, "150 K": 0.421, "200 K": 0.575, "250 K": 0.703, "300 K": 0.806, "400 K": 0.953, "500 K": 1.05, "600 K": 1.11}, "vibrational_entropy_at_300_k_j_per_k_and_mole_of_atoms": 13.3, "zero_point_energy_mev_per_atom": 96.2}, "vibrations": {"method": "Our sums over the same harmonic r²SCAN+rVV10 modes and Allen–Feldman diffusivities of our DFT code, with the cells pooled. A participation ratio is 1 where all atoms share a mode's energy equally.", "known_error": "They weren't checked against measurements. In four cells of various glasses, VASP's wavenumbers agreed within about 5 cm⁻¹ (root mean square). So small a cell describes the lowest band poorly, and overstates a localised mode's participation ratio.", "columns": ["per cent of the modes", "their mean diffusivity in mm²/s", "per cent of the conductivity at 300 K", "their mean participation ratio at Γ", "per cent of the infrared intensity at Γ, by the Born charges of every cell"], "by_wavenumber_per_cm": {"0 to 100": [2.6, 1.282, 9.8, 0.37, 0.3], "100 to 200": [11.3, 0.735, 23.2, 0.46, 1.8], "200 to 300": [14.4, 0.656, 24.7, 0.46, 4.1], "300 to 400": [13.9, 0.56, 18.3, 0.46, 7.1], "400 to 500": [11.2, 0.461, 10.5, 0.44, 9.2], "500 to 600": [10.3, 0.342, 6.0, 0.39, 10.7], "600 to 700": [10.0, 0.259, 3.6, 0.32, 14.3], "700 to 800": [8.9, 0.216, 2.1, 0.25, 14.6], "800 to 900": [6.7, 0.207, 1.2, 0.16, 12.6], "900 to 1000": [3.9, 0.145, 0.4, 0.09, 4.9], "1000 to 1100": [2.6, 0.058, 0.1, 0.06, 3.9], "1100 to 1200": [1.1, 0.077, 0.0, 0.04, 3.9], "1200 to 1300": [1.1, 0.085, 0.0, 0.04, 3.5], "1300 to 1400": [1.0, 0.076, 0.0, 0.03, 4.5], "1400 to 1500": [0.7, 0.043, 0.0, 0.02, 3.6], "1500 to 1600": [0.1, 0.073, 0.0, 0.02, 0.6], "1800 to 1900": [0.1, 0.036, 0.0, 0.02, 0.4]}}, "dielectric_response": {"method": "Perturbation theory in r²SCAN+rVV10 by our DFT code, on a shifted 2×2×2 mesh, with the ions' part from the harmonic modes at Γ. One soft mode can dominate that part in a cell, so these are medians over every cell.", "known_error": "These weren't themselves checked against measurements. In 356 oxide cells both constants were a median 2% above those of a method in VASP, whose static constant erred by about 25% against measured oxides. That one was 1.6 to 1.8 times too high for five of nine films with much La or Zr, and only 0.4 to 0.6 of the four highest measured constants, those of Nb₂O₅, SrTa₂O₆, LaLuO₃ and a bismuth borate.", "electronic_dielectric_constant": 2.85, "static_dielectric_constant": 7.83, "mean_born_charges_e": {"Al": 2.69, "B": 2.07, "Mg": 2.05, "N": -2.07, "O": -1.81, "Si": 3.12}}, "notes_on_the_results": {"caution": ["In these cells, as last relaxed in r²SCAN+rVV10 by our DFT code, boron has only two neighbours within 2 Å at 1 of 36 sites. The learned potential's fast quench often leaves such atoms, which a real glass needn't have. In r²SCAN+rVV10, cells with them typically have a harmonic mode at 1,800 to 2,100 cm⁻¹, which cells without them lack."]}, "run_times": ["r²SCAN+rVV10 relaxation, perturbation theory with a field and Allen–Feldman sums in our DFT code, 6 runs (97 to 104 atoms): 308 to 507 s each on 16 vCPUs (AMD EPYC)."]}